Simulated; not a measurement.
{"formula": "CoPtSbO6", "space_group": "P-31c", "property": "Mössbauer parameters", "of": {"nucleus": "121Sb"}, "method": {"name": "r²SCAN", "program": "dft", "known_error": "In our tests its isomer shifts missed 16 measured ones by 0.5 mm/s on average, and its quadrupole couplings missed 83 measured ones of various elements, three of them Sb's, by 10% in the median."}, "notes": ["The parameters are for atoms at rest. Velocities are for the γ ray of 37.13 keV. They are calculated without the U, on the structure and in the magnetic order that r²SCAN+U gave. The coupling is eQVzz, for the ground level's tabulated quadrupole moment Q of −543 mb (Stone, IAEA, INDC(NDS)-0833, 2021).", "The hyperfine field rests on the calculated magnetic order, leaves out its orbital and dipolar parts, and isn't given as a value. At Sb in Pd₂MnSb it was 15% too large (Phys. Rev. C 13, OSTI 7362589).", "The isomer shift is against InSb, from the density at the nucleus by a straight line that is fitted to the measured shifts of 16 sites. In our tests that line put InSb itself at +0.47 mm/s, and not at zero. How well it ranks similar crystals hasn't been tested.", "Spin–orbit coupling is left out, which can move the gradients at and beside Pt and Sb. In our tests it moved some heavy elements' by next to nothing, and Bi's in Bi₂Se₃ by over half.", "The gradients are those of the magnetic state, whose order, uneven filling of the orbitals or slight distortion can give a site a gradient or an asymmetry that the structure's symmetry forbids.", "The remaining notes are on the crystal's structure and ground state.", "r²SCAN+U can choose the wrong magnetic order, or give one to a crystal that really has none."], "caution": "The crystal's structure or ground state is in some doubt; see the notes after the results.", "values": {"sites": {"Sb": {"isomer_shift_mm_per_s": 6.67, "quadrupole_coupling_mm_per_s": -3.32, "Vzz_1e21_V_per_m2": 7.57, "asymmetry": 0, "Vzz_axis": "along c", "contact_hyperfine_field_T": null}}}, "structure": {"cell": {"a": 5.178, "c": 8.638}, "sites": [["Co", "2b", 0, 0, 0], ["Pt", "2c", "1/3", "2/3", 0.25], ["Sb", "2d", "2/3", "1/3", 0.25], ["O", "12i", 0.0011, 0.346, 0.1288]], "relaxed_in": "r²SCAN+U (U = 2.3 eV on Co)", "starting_structure": "a calculated one from the Alexandria database"}, "ground_state": {"method": "r²SCAN+U", "program": "dft", "energy_above_hull_meV_per_atom": 94, "magnetic_order": "ferromagnetic"}, "notes_on_the_results": {"notes": ["At Sb the calculation gives a contact hyperfine field of +4.1 T, counted as positive along the crystal's net spin moment.", "By Löwdin's projections, Sb's valence shell holds 1.05 s and 1.75 p electrons, of which the p orbital along the axis of Vzz holds 0.56 electrons, and the two across it 0.59 each on average. These counts move charge from anions to cations, so they compare only between sites with like neighbours, and to about 0.03 electron. In our tests an imbalance of under 0.2 electron followed the gradient poorly. In a few test crystals an s electron was worth about −19 mm/s of shift, and a p electron +1.", "The remaining notes are on the crystal's structure and ground state.", "Another structure of this formula, one built by analogy with a form of PtCrSbO₆, in space group P4_2nm, lies 82 meV per atom below the crystal.", "The electrons with a U may settle in several states, and this is the lowest that a search found in this cell.", "The crystal comes out as a metal with its U, which suits insulators: a U favours moments, and an order of charges or orbitals that would open a gap can be missed.", "Spin–orbit coupling takes the ground state's density of states at the Fermi level from 0.34 to 0.44 per eV per atom."]}, "run_times": {"this_property": ["r²SCAN single point (18 atoms, 48 k-points, spin-polarised): 1.8 min on 4 vCPUs (AMD EPYC).", "r²SCAN single point, 2 runs (18 atoms, 432 k-points, spin-polarised): 4.3 to 4.4 min each on 16 vCPUs (AMD EPYC).", "r²SCAN single point with electric field gradients, 2 runs (18 atoms, spin-polarised): 3.8 min (432 k-points) and 6.3 min (1,008 k-points) on 16 vCPUs.", "Together these used 5.1 vCPU-hours."]}}